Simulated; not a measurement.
{"formula": "C8H7CoN3O2S2", "space_group": "P-1", "property": "orbital make-up of the electronic states", "method": {"name": "r²SCAN+rVV10, with Löwdin's projections of the states", "program": "our DFT code", "known_error": "In our tests on 61 crystals, our DFT code and VASP agreed within 0.05 eV on a centre and 1 point on a share nine times in ten, but another choice of orbitals often changes a share by 10 to 60% of itself, and typically moves a centre by 0.1 eV, or by 0.3 for an early metal's d and 0.7 for a metal's p."}, "notes": ["Our DFT code projects the states on free atoms' orbitals, made orthogonal by Löwdin's method, and our own script averages over energy, so counts and shares are approximate.", "A shell's centre is the mean energy of the middle 80% of its filled states, over all its element's atoms, and its marks are the means around their 10% and 90% points. Its count includes its share of the bonds, so a formally empty shell has one too.", "Energies are from the valence-band top, and states are counted down to −12 eV. A shell may have gaps between its marks, so its centre is a mean and needn't be a level. Weight in a distant band can pull a mark far out, and the centre too.", "The shares of the highest filled and the lowest empty state are means over any states that are degenerate with them. Those within 0.3 eV can differ, since a flatter band nearby can outweigh that state.", "The rest of the states lies in shells that aren't named, such as most elements' outer s, or in no orbital, as between the atoms. Most metals' empty p shells aren't projected on, so their neighbours' counts and shares take in part of that weight.", "The remaining notes are on the crystal's structure and ground state.", "Without a U, the gap in r²SCAN+rVV10 of a compound with moments on an open d shell can be several times too narrow.", "r²SCAN+rVV10 can choose the wrong magnetic order, or give one to a crystal that really has none."], "caution": "Some of these results are doubtful; see the notes after them.", "values": {"filled_shells": {"Co 3d": {"electrons_per_atom": 7.3, "centre_eV": -2.21, "lower_mark_eV": -5.3, "upper_mark_eV": -0.3}, "C 2p": {"electrons_per_atom": 2.5, "centre_eV": -6.0, "lower_mark_eV": -9.7, "upper_mark_eV": -2.8}, "O 2p": {"electrons_per_atom": 4.3, "centre_eV": -5.19, "lower_mark_eV": -9.4, "upper_mark_eV": -1.8}, "N 2p": {"electrons_per_atom": 3.3, "centre_eV": -5.13, "lower_mark_eV": -8.4, "upper_mark_eV": -1.4}, "H 1s": {"electrons_per_atom": 0.6, "centre_eV": -6.92, "lower_mark_eV": -10.3, "upper_mark_eV": -4.3}, "S 3p": {"electrons_per_atom": 4.3, "centre_eV": -3.01, "lower_mark_eV": -6.8, "upper_mark_eV": -0.8}}, "shares_within_0.3_eV_of_the_valence_band_top_percent": {"Co 3d": 69, "S 3p": 16, "N 2p": 5, "O 2p": 4, "C 2p": 4, "the rest": 1}, "shares_within_0.3_eV_of_the_conduction_band_bottom_percent": {"Co 3d": 86, "C 2p": 5, "S 3p": 4, "O 2p": 1, "N 2p": 1, "the rest": 2}, "shares_of_the_highest_filled_state_percent": {"Co 3d": 64, "S 3p": 22, "N 2p": 7, "C 2p": 3, "O 2p": 2, "the rest": 1}, "shares_of_the_lowest_empty_state_percent": {"Co 3d": 87, "C 2p": 6, "S 3p": 2, "O 2p": 2, "N 2p": 1, "the rest": 2}}, "structure": {"cell": {"a": 7.373, "b": 8.242, "c": 10.074, "alpha": 71.74, "beta": 68.83, "gamma": 79.08}, "sites": [["Co", "2i", 0.1284, 0.1559, -0.0073], ["C", "2i", 0.0498, 0.8188, 0.3508], ["C", "2i", 0.1137, 0.7024, 0.4588], ["C", "2i", 0.1697, 0.5455, 0.8504], ["C", "2i", 0.2402, 0.5597, 0.426], ["C", "2i", 0.2376, 0.6666, 0.1767], ["C", "2i", 0.3068, 0.5457, 0.281], ["C", "2i", 0.405, 0.2926, 0.5122], ["C", "2i", 0.4779, 0.0499, 0.1418], ["O", "2i", 0.0313, 0.9094, 0.1147], ["O", "2i", 0.2856, 0.4456, 0.5387], ["N", "2i", 0.1083, 0.7972, 0.2134], ["N", "2i", 0.1567, 0.3983, 0.8777], ["N", "2i", 0.3794, 1.0422, 0.8831], ["H", "2i", 0.0637, 0.7184, 0.5696], ["H", "2i", 0.0503, 0.0694, 0.6337], ["H", "2i", 0.2777, 0.6639, 0.0629], ["H", "2i", 0.3415, 0.2277, 0.462], ["H", "2i", 0.4082, 0.4412, 0.2479], ["H", "2i", 0.4486, 0.6765, 0.5611], ["H", "2i", 0.4082, 0.2129, 0.6203], ["S", "2i", 0.1907, 0.7494, 0.8167], ["S", "2i", 0.2792, 0.1793, 0.1731]], "relaxed_in": "r²SCAN+rVV10", "starting_structure": "a measured one from the Crystallography Open Database"}, "ground_state": {"method": "r²SCAN+rVV10", "program": "our DFT code", "energy_above_hull_meV_per_atom": 362, "magnetic_order": "antiferromagnetic"}, "notes_on_the_results": {"notes": ["What a shell has below the lowest energy that is counted, as in the 2s bands of N, O and F, is left out, so its count can be short. That limit may run through a band here, so the marks and centres of H 1s may depend on it.", "The remaining notes are on the crystal's structure and ground state.", "The crystal's relaxation moved far from the starting structure.", "Its volume ends 6% smaller and its cell's a ends 6% shorter than in the measured structure from which it began. The calculation leaves out thermal and zero-point expansion."]}, "run_times": {"this_property": ["Our DFT code, r²SCAN+rVV10 single point with density of states (92 atoms, 3×3×3 k-mesh, 210-point k-mesh for the density of states, spin-polarised): 10 min on 16 vCPUs (AMD EPYC)."]}}